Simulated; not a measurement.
{"formula": "NiAu6Zn", "space_group": "P4/mmm", "property": "optical response and colour of a metal", "method": {"name": "r²SCAN", "program": "dft", "known_error": "In our tests on 21 metals, its reflectance near 633 nm missed the measured one by 4 percentage points in the median, but by 19 to 28 in copper, TiN and AuAl₂, and in an earlier test by 38 in VN."}, "notes": ["The spectrum is that of independent particles, without local fields or spin–orbit coupling. The free electrons' damping isn't calculated, but taken as 0.1 eV. The transitions between bands are smeared by 0.1 eV, and their lifetimes, which would smooth peaks and dips, are left out.", "A reflectance is a flat surface's at normal incidence, and the colour is that of its mirror reflection in daylight. They and ε are means over polarisations. The film is free-standing and has that mean ε, and the sunlight is AM1.5G. The sphere is far smaller than the wavelength, and a value for a range is a mean over photon energy.", "r²SCAN puts the filled d bands of Au too high, so any transitions from them begin too low, in a true metal by some tenths of an eV. These are the figures of the magnetic order that is given, and can change much with that order. The plasma energy and colour can be far off if the moments are false.", "The lowest plasmon is taken as the first energy at which ε₁ rises through zero with an ε₂ under 2, or under 5 if that zero is sharp.", "The remaining notes are on the crystal's structure and ground state.", "r²SCAN can give a metal moments that are too large, or that the real one lacks, and can choose the wrong order."], "caution": "The crystal's structure or ground state is in some doubt; see the notes after the results.", "values": {"unscreened_plasma_energy_of_free_electrons_eV": 6.4, "least_unscreened_plasma_energy_over_polarisations_eV": 6.11, "polarisation_of_plasmon_and_onset": "along c", "lowest_plasmon_eV": null, "interband_onset_eV": null, "reflectance_percent": {"450 nm": 52, "550 nm": 63, "633 nm": 71, "650 nm": 72}, "permittivity_at_633_nm": {"ε1": -13, "ε2": 12}, "interband_ε2": {"0.5 eV": 73, "0.75 eV": 37, "1 eV": 27, "1.25 eV": 21, "1.5 eV": 17, "2 eV": 11, "3 eV": 8.7, "5 eV": 5.1}, "plasmonic_quality_−ε1/ε2_at_633_nm": 1.0, "colour_CIELAB": {"L*": 84, "a*": 3, "b*": 10, "C*": 10}, "sunlight_absorbed_by_an_opaque_piece_percent": 28, "daylight_through_a_10_nm_film_percent": 35, "width_of_hyperbolic_range_eV": 0.0, "absorption_of_a_small_sphere_in_water_um2_per_um3": {"400 to 700 nm": 24, "700 to 1350 nm": 3.5}, "mean_interband_ε2_from_800_to_2500_nm": 30}, "structure": {"cell": {"a": 5.696, "c": 3.999}, "sites": [["Ni", "1a", 0, 0, 0], ["Au", "2f", 0, 0.5, 0], ["Au", "4k", 0.2478, 0.2478, 0.5], ["Zn", "1c", 0.5, 0.5, 0]], "relaxed_in": "r²SCAN", "starting_structure": "a calculated one from the Alexandria database"}, "ground_state": {"method": "r²SCAN", "program": "dft", "energy_above_hull_meV_per_atom": 64, "magnetic_order": "ferromagnetic", "kind_of_order_is_decided_in_this_method": false}, "notes_on_the_results": {"notes": ["The free electrons' plasma energy is 6.40 eV (6.1 across c and 6.9 along c). The plasmon is given for light polarised along c, where the crystal conducts best. That polarisation's ε₁ first rises through zero at 5.78 eV, but with an ε₂ of 4.6 that is too damped to count as a plasmon. With such a loss a zero counts only if its width is under a fifth of its energy, and this one's width is more than that energy. That polarisation has no plasmon up to 24 eV.", "For light polarised along c, the ε₂ of the transitions between bands is already over 1 at 0.3 eV, the lowest energy that is looked at, so no onset is given.", "At 633 nm, depending on the polarisation, it reflects 72% across c and 69% along c, a contrast of 3 points.", "The absorption of a small sphere of it in water has no strong, clear peak between 0.5 and 5 eV, but rises to 81 μm² per μm³ by 5 eV. The sphere's plasmon needs ε₁ near −3.5 and a small ε₂.", "The remaining notes are on the crystal's structure and ground state.", "The magnetic order is undecided, since the lowest states are too close to rank with confidence."]}, "run_times": {"this_property": ["r²SCAN single point with independent-particle optics (8 atoms, 1,024 k-points, 121 bands, k·p interpolation between the k-points, spin-polarised): 89 s on 16 vCPUs (AMD EPYC)."]}}